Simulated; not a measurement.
{"formula": "Cs2CdFe3F12", "space_group": "C2/m", "property": "effective masses", "method": {"name": "r²SCAN+U without spin–orbit coupling or phonons, as the bare bands' conductivity masses, averaged over each edge's carriers at 300 K", "program": "The DFT code and BoltzTraP2 26.3.1"}, "notes": ["A carrier's mass is the harmonic mean over directions.", "The distance to the next band is the least at one k-point, among the states within 0.1 eV of the edge.", "The masses are averaged over magnetic domains.", "A density-of-states mass is that of one band with both spins which would hold as many carriers.", "The moments are held in their order, which a real crystal may have lost at 300 K. Another order, even of nearly the same energy, can halve or double a heavy mass.", "Values are capped at 50 mₑ. A heavier mass is only rough, and the interpolation's noise can make it far too light.", "These masses can depend strongly on the U, and with the same U two codes differed by a quarter in one of our tests. Real carriers in such a crystal may hop as small polarons, which are left out.", "Coordinates of k are in the reciprocal axes of the conventional cell.", "The remaining notes are on the crystal's structure and ground state.", "In our tests on five chlorides and bromides, the gap in r²SCAN with a U was up to 1.5 eV too narrow. We have tested no fluoride, whose gap may be several eV too narrow.", "r²SCAN+U can choose the wrong magnetic order, or give one to a crystal that really has none.", "With a U, an order of the d orbitals can distort a crystal far more than it really does."], "caution": "Some of these results are doubtful; see the notes after them.", "structure": {"cell": {"a": 12.925, "b": 7.589, "c": 7.461, "beta": 124.84}, "sites": [["Cs", "4i", 0.3785, 0, 0.1457], ["Cd", "2a", 0, 0, 0], ["Fe", "2c", 0, 0, 0.5], ["Fe", "4f", 0.25, 0.25, 0.5], ["F", "4i", 0.0886, 0, 0.8209], ["F", "4i", 0.2939, 0, 0.5428], ["F", "8j", 0.1133, 0.2132, 0.5277], ["F", "8j", 0.138, 0.2178, 0.1876]], "relaxed_in": "r²SCAN+U (U = 2.5 eV on Fe)", "starting_structure": "a calculated one from the Alexandria database"}, "values": {"electron_mass_mₑ": "over 50", "electron_masses_by_direction_mₑ": {"along b": "over 50", "at 4° from a": "over 50", "at 4° from the normal to the ab plane": "over 50"}, "electron_density_of_states_mass_mₑ": 39, "effective_density_of_conduction_states_at_300_K_per_cm3": 6.1e+21, "conduction_bottom_at": "zone-boundary point k = (0.5, 0.5, −0.5)", "distance_to_the_next_conduction_band_of_its_spin_eV": 0.0, "distance_to_the_conduction_bottom_of_the_other_spin_eV": 0.01, "hole_mass_mₑ": 29, "hole_masses_by_direction_mₑ": {"along a": 13, "along b": 37, "normal to the ab plane": "over 50"}, "hole_density_of_states_mass_mₑ": 13, "effective_density_of_valence_states_at_300_K_per_cm3": 1.1e+21, "valence_top_at": "zone-boundary point k = (0.5, 0.5, 0)", "distance_to_the_next_valence_band_of_its_spin_eV": 2.96, "distance_to_the_valence_top_of_the_other_spin_eV": 1.68}, "ground_state": {"method": "r²SCAN+U", "program": "dft", "energy_above_hull_meV_per_atom": 8, "magnetic_order": "ferrimagnetic", "kind_of_order_is_decided_in_this_method": false}, "notes_on_the_results": {"notes": ["The conduction band comes within 0.02 eV of its bottom at the zone-boundary point k = (0.5, 0.5, 0) too.", "Electrons, whose edge lies at the zone-boundary point k = (0.5, 0.5, −0.5): 120 mₑ along b, 380 at 4° from a and 1600 at 4° from the normal to the ab plane, with a harmonic mean of 250. Their band comes within 0.02 eV of that edge at the zone-boundary point k = (0.5, 0.5, 0), where the gap counts as direct. Their density-of-states mass, that of one band with both spins which would hold as many carriers as all their valleys do, is 39.1 mₑ. At the edge's own wavevector, the next band of its spin lies 0.01 eV higher. Among the states within 0.1 eV of the edge, that vertical distance falls to zero. The other spin's edge lies about 0.01 eV higher.", "Holes, whose edge lies at the zone-boundary point k = (0.5, 0.5, 0): 12.8 mₑ along a, 37.3 along b and 4500 normal to the ab plane, with a harmonic mean of 28.6. Their density-of-states mass, that of one band with both spins which would hold as many carriers as all their valleys do, is 12.5 mₑ. At the edge's own wavevector, the next band of its spin lies 3.09 eV lower. Among the states within 0.1 eV of the edge, that vertical distance falls to about 2.96 eV. The other spin's edge lies about 1.68 eV lower.", "The gap of these bands, 0.71 eV, is well under HSE06's, 1.28, but HSE06 can overstate the gaps of such compounds, so either may be the nearer.", "The remaining notes are on the crystal's structure and ground state.", "The crystal's relaxation began in space group R-3m with 18 atoms in the primitive cell, and didn't keep that symmetry.", "The magnetic order is undecided, since the lowest states are too close to rank with confidence."], "on_the_method": {"known_error": "We have no test on magnets or on bands as narrow as its electrons' and holes', whose masses depend strongly on the functional and the U, and whose real carriers often hop as small polarons."}}, "run_times": {"this_property": ["r²SCAN+U single point with band energies, 4 runs (18 atoms, 128 k-points, spin-polarised): from 46 s (bands at 112 k-points) to 1.7 min (bands at 320 k-points) on 16 vCPUs (Intel Xeon), summing to 5.1 min.", "BoltzTraP2, band interpolation and Boltzmann transport (18 atoms, 7 bands, 151 irreducible k-points): 3 s on 4 vCPUs (AMD EPYC).", "Together these used 82 vCPU-minutes."]}}